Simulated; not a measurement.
{"formula": "WCl4", "space_group": "C2/m", "property": "relaxed structure and ground state", "method": {"name": "vdW-DF-cx", "program": "VASP 6.6.1", "in_general": "The crystal is relaxed with density functional theory in VASP, a plane-wave PAW code, using vdW-DF-cx, a nonlocal van der Waals functional, with spin. DFT starts from a learned potential's guess (PET-MAD or PET-OMat) where that lies near the starting structure, and from the starting structure too where the guess goes far. A few collinear magnetic orders are tried wherever a moment survives, and the relaxation keeps the starting symmetry unless such an order lowers it. All this is at 0 K, for perfectly ordered crystals, without zero-point energy, spin–orbit coupling or a Hubbard U. VASP gives the energies, forces and stresses, and our own optimiser moves the atoms and the cell, with the stress corrected for the finite cutoff."}, "values": {"volume_Å3_per_atom": 23.43, "density_g_per_cm3": 4.62, "formation_energy_eV_per_atom": -1.014, "band_gap_eV": 0.19, "least_direct_gap_eV": 0.25, "magnetic_order": "none"}, "structure": {"cell": {"a": 11.825, "b": 6.421, "c": 8.248, "beta": 131.57}, "sites": [["W", "4g", 0, 0.2055, 0], ["Cl", "4i", 0.2197, 0, 0.1809], ["Cl", "4i", 0.3166, 0, 0.8488], ["Cl", "8j", 0.0311, 0.2382, 0.3044]], "relaxed_in": "vdW-DF-cx", "starting_structure": "a calculated one from the Materials Project", "before_relaxation": {"space_group": "C2/m", "cell": {"a": 12.186, "b": 6.467, "c": 8.289, "beta": 130.82}, "sites": [["W", "4g", 0, 0.2036, 0], ["Cl", "4i", 0.212, 0, 0.1833], ["Cl", "4i", 0.3233, 0, 0.8472], ["Cl", "8j", 0.0216, 0.2383, 0.295]]}}, "notes_on_the_results": {"notes": ["Relaxed WCl₄: space group C2/m, 10 atoms in the primitive cell, 23.43 Å³ per atom, 4.62 g/cm³", "Neighbours: W has 6 Cl (2 at 2.29, 2 at 2.36 and 2 at 2.50 Å) and 1 W at 2.64 Å [WCl₆ octahedron, angles 82 to 112°]. Cl1 has 2 W at 2.36 Å (68° apart). Cl2 has 2 W at 2.50 Å (98° apart). Cl3 has 1 W at 2.29 Å.", "The strongest bonds, judged by their lengths, form chains, and the shortest contact between those is Cl–Cl at 3.53 Å.", "Formation energy: −1.014 eV per atom, from bcc W (space group Im-3m) and Cl₂ molecules.", "Magnetism: no moments. No lower state came from starting with parallel or opposed spins.", "Band gap (vdW-DF-cx): 0.19 eV, indirect, from a point near k = (1, 0.23, 0) to the zone-boundary point k = (0, 0, 0.5). The least direct gap is 0.25 eV, at a point near k = (0, 0.73, 0). Here k is in the reciprocal axes of the conventional cell."]}, "run_times": {"this_calculation": ["VASP, vdW-DF-cx single point, 4 runs (10 atoms): from 47 s (45 k-points, light settings) to 2.5 min (45 k-points, spin-polarised, light settings) on 16 vCPUs, summing to 7.3 min.", "The learned potential PET-OMat, finite-difference Hessian to precondition DFT's relaxation, 2 runs (10 atoms): 9 to 10 s each on 4 vCPUs (AMD EPYC).", "VASP, vdW-DF-cx relaxation, 2 runs (10 atoms): 4.1 min (45 k-points, 6 steps) and 5.0 min (100 k-points, 3 steps) on 16 vCPUs (Intel Xeon).", "VASP, vdW-DF-cx single point with band energies (10 atoms, 100 k-points, bands at 211 k-points): 3.2 min on 16 vCPUs (AMD EPYC).", "Together these used 5.2 vCPU-hours."]}}